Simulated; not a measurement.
{"formula": "Th(SeO3)2", "space_group": "P2_1/c", "property": "electronic permittivity and Born charges", "method": {"name": "HSE06 perturbation theory, with the ions held, on the structure from r²SCAN", "program": "dft", "known_error": "In our tests of HSE06 on 19 crystals without moments, the electronic permittivity was typically 2% from the measured one, and at worst 35% too low."}, "notes": ["The indices and the reflectance, at normal incidence, hold well below the gap and above the vibrations, and the polarisability is by Clausius and Mossotti's relation. A single permittivity is a mean over directions, and the single index and the reflectance follow from the mean electronic permittivity. The principal indices are listed lowest first, and the birefringence is their spread.", "Tensors have x along a and y in the plane of a and b, and a Born tensor is that of the atom at its site's listed position, with a row for each direction of the field. An element's sites are numbered in the structure's order.", "The structure's stability wasn't tested in HSE06.", "The values leave out spin–orbit coupling.", "The remaining notes are on the crystal's structure and ground state.", "The gap in r²SCAN is typically 20 to 30% too narrow, by our tests."], "values": {"electronic_permittivity": 3.44, "refractive_index": 1.85, "principal_refractive_indices": [1.801, 1.871, 1.889], "birefringence": 0.088, "reflectance_below_the_gap": 0.09, "electronic_polarisability_Å3_per_formula_unit": 15.0, "electronic_permittivity_tensor": [[3.5, 0, 0], [0, 3.57, 0], [0, 0, 3.24]], "born_charges_e": [{"site": "Th", "mean": 5.9, "tensor": [[5.75, -0.37, -0.3], [-0.23, 6.3, -0.61], [0.28, -0.15, 5.64]]}, {"site": "Se1", "mean": 3.04, "tensor": [[3.22, -0.32, 0.33], [-0.05, 2.98, -0.94], [-0.1, -1.02, 2.91]]}, {"site": "Se2", "mean": 3.0, "tensor": [[3.28, -0.02, -0.03], [-0.11, 3.41, -0.39], [-0.12, -0.79, 2.32]]}, {"site": "O1", "mean": -2.06, "tensor": [[-2.99, -0.58, 0.16], [-0.33, -2.15, 0], [0.5, 0.44, -1.04]]}, {"site": "O2", "mean": -1.9, "tensor": [[-1.16, -0.36, -0.3], [-0.31, -1.67, -1.53], [-0.28, -0.72, -2.87]]}, {"site": "O3", "mean": -1.95, "tensor": [[-2.51, 0.31, 1.44], [0.06, -1.06, -0.07], [0.76, -0.18, -2.27]]}, {"site": "O4", "mean": -2.08, "tensor": [[-2.98, 0.95, -0.27], [0.38, -2.33, 0.12], [-0.53, 0.64, -0.94]]}, {"site": "O5", "mean": -1.95, "tensor": [[-1.19, -0.74, -0.15], [-0.27, -3.56, 0.14], [-0.03, 0.98, -1.09]]}, {"site": "O6", "mean": -2.01, "tensor": [[-1.44, 0.54, -0.87], [0.8, -1.92, 1.65], [-0.47, 0.77, -2.67]]}]}, "structure": {"cell": {"a": 7.206, "b": 10.872, "c": 8.734, "beta": 125.11}, "sites": [["Th", "4e", 0.245, 0.0983, 0.4843], ["Se", "4e", 0.1946, 0.7145, 0.9321], ["Se", "4e", 0.2884, 0.0673, 0.0663], ["O", "4e", 0.0122, 0.6022, 0.916], ["O", "4e", 0.06, 0.7425, 0.208], ["O", "4e", 0.1666, 0.0903, 0.1841], ["O", "4e", 0.3827, 0.6056, 0.9545], ["O", "4e", 0.4083, 0.2085, 0.0987], ["O", "4e", 0.4766, 0.0194, 0.7863]], "relaxed_in": "r²SCAN", "starting_structure": "a calculated one from the Materials Project"}, "ground_state": {"method": "r²SCAN", "program": "dft", "energy_above_hull_meV_per_atom": 0, "magnetic_order": "none"}, "run_times": {"this_property": ["HSE06 single point (36 atoms, 6 k-points): 32 s on 16 vCPUs (Intel Xeon).", "HSE06 DFPT permittivity and Born charges with their ground state (36 atoms, 6 k-points, further k-points of its own for the field's response): 3.2 min on 16 vCPUs (AMD EPYC).", "Together these used 60 vCPU-minutes."]}}